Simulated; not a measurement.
{"formula": "SrRu4Sn6", "space_group": "I-42m", "property": "Mössbauer parameters", "of": {"nucleus": "99Ru"}, "method": {"name": "r²SCAN", "program": "dft", "known_error": "In our tests its isomer shifts missed 11 measured ones by 0.06 mm/s on average, of a range of 1.9."}, "notes": ["The parameters are for atoms at rest. Velocities are for the γ ray of 89.4 keV. The coupling is eQVzz, for the excited level's tabulated quadrupole moment Q of +231 mb (Stone, IAEA, INDC(NDS)-0833, 2021).", "The isomer shift is against Ru metal, from the density at the nucleus by a straight line that is fitted to the measured shifts of 11 sites. Four of those are complex ions, which we calculated in salts of our own choice. We haven't compared this nucleus's calculated couplings with measured ones.", "Spin–orbit coupling is left out, which can move the gradients at and beside Sn. In our tests it moved some heavy elements' by next to nothing, and Bi's in Bi₂Se₃ by over half."], "values": {"sites": {"Ru": {"isomer_shift_mm_per_s": -0.51, "quadrupole_coupling_mm_per_s": 0.4, "Vzz_1e21_V_per_m2": 5.19, "asymmetry": 0.0, "Vzz_axis": "at 77° to its shortest bond (to Sn)"}}}, "structure": {"cell": {"a": 6.95, "c": 9.82}, "sites": [["Sr", "2a", 0, 0, 0], ["Ru", "8i", 0.163, 0.163, 0.4171], ["Sn", "4c", 0, 0.5, 0], ["Sn", "8i", 0.1822, 0.1822, 0.7052]], "relaxed_in": "r²SCAN", "starting_structure": "a calculated one, made by putting other elements into a structure from the Materials Project or the Crystallography Open Database and relaxing it with the learned potential PET-OMat"}, "ground_state": {"method": "r²SCAN", "program": "dft", "energy_above_hull_meV_per_atom": 0, "magnetic_order": "none"}, "notes_on_the_results": {"notes": ["By Löwdin's projections, Ru's d orbitals hold 7.57 electrons, and dxy + dx²−y² − (dxz + dyz)/2 − dz² is −0.06, with z along the axis of Vzz. These counts move charge from anions to cations, so they compare only between sites with like neighbours, and to about 0.03 electron. A positive imbalance makes Vzz more positive, but uneven p orbitals, which aren't counted, often outweigh it."]}, "run_times": {"this_property": ["r²SCAN single point with electric field gradients (11 atoms, 9×9×9 k-mesh): 17 s on 16 vCPUs (AMD EPYC).", "r²SCAN single point with electric field gradients (11 atoms, 7×7×7 k-mesh): 34 s on 4 vCPUs (AMD EPYC).", "r²SCAN single point (11 atoms, 7×7×7 k-mesh): 47 s on 4 vCPUs (AMD EPYC).", "Together these used 9.9 vCPU-minutes."]}}